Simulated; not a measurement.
{"formula": "Rb2MgZn2S4", "space_group": "C2/m", "property": "relaxed structure and formation energy", "method": {"name": "r²SCAN", "program": "dft", "known_error": "On compounds other than oxides and halides in our tests, it missed measured formation enthalpies by 0.06 eV per atom and volumes by 1.6% on average. Its competing phases and elements may have used any of our builds. Put on one zero, their energies agreed within 0.13 meV per atom in nine of ten, but about one magnetic run in fifty ended in another state."}, "notes": ["A learned potential took the relaxation's first steps, and DFT finished it. No distortion of lower symmetry was looked for, except any that an order of spins or orbitals brings, so the crystal may be unstable against one.", "The hull is built from a list of measured and predicted phases of these elements, in the same method. Most of those were relaxed by a learned potential and then loosely by DFT, which in a few left the potential's cell as it was.", "A label such as S1 counts that element's sites, in the structure's order.", "The formation energy is relative to bcc Rb, hcp Mg, hcp Zn and orthorhombic S₈.", "Our list of phases has no other structure of this formula, so none was compared.", "The gap in r²SCAN is typically 20 to 30% too narrow, by our tests."], "structure": {"cell": {"a": 15.147, "b": 3.85, "c": 7.619, "beta": 107.78}, "sites": [["Rb", "4i", 0.1249, 0, 0.5381], ["Mg", "2a", 0, 0, 0], ["Zn", "4i", 0.3293, 0, 0.0184], ["S", "4i", 0.2071, 0, 0.17], ["S", "4i", 0.4774, 0, 0.2112]], "relaxed_in": "r²SCAN", "before_relaxation": {"source": "a calculated one from the Alexandria database", "space_group": "C2/m", "cell": {"a": 15.364, "b": 3.883, "c": 7.653, "beta": 107.69}, "sites": [["Rb", "4i", 0.1251, 0, 0.538], ["Mg", "2a", 0, 0, 0], ["Zn", "4i", 0.3295, 0, 0.0177], ["S", "4i", 0.2081, 0, 0.1715], ["S", "4i", 0.4774, 0, 0.2103]]}}, "values": {"formation_energy_eV_per_atom": -1.285, "energy_above_hull_meV_per_atom": 17, "cohesive_energy_eV_per_atom": 3.28, "band_gap_eV": 3.24, "gap_is_direct": true, "least_direct_gap_eV": 3.24, "density_g_per_cm3": 3.57, "volume_Å3_per_atom": 23.5, "magnetic_order": "none", "dimensions_of_bonding": 3, "is_polar": false, "nearest_neighbours_Å": {"Zn–S": 2.28, "Mg–S": 2.6, "Rb–S": 3.39}, "neighbours": {"Rb": "7 S (2 at 3.39, 3 at 3.40 and 2 at 3.42 Å)", "Mg": "6 S (4 at 2.60 and 2 at 3.01 Å) [MgS₆ octahedron, uneven bonds, angles 84 to 96°]", "Zn": "4 S (1 at 2.28, 2 at 2.36 and 1 at 2.46 Å) [ZnS₄ tetrahedron, angles 102 to 116°]", "S1": "3 Zn (2 at 2.36 and 1 at 2.46 Å), 1 Mg at 3.01 Å and 3 Rb (1 at 3.40 and 2 at 3.42 Å)", "S2": "1 Zn at 2.28 Å, 2 Mg at 2.60 Å and 4 Rb (2 at 3.39 and 2 at 3.40 Å)"}, "shortest_distances_of_other_pairs_Å": {"Zn–Zn": 3.02, "Mg–Zn": 3.26, "Rb–Rb": 3.65, "Rb–Zn": 3.76, "Mg–Mg": 3.85, "Rb–Mg": 3.96}, "lowest_mixture_of_other_formulas": [{"formula": "Rb2Zn3S4", "space_group": "Ibam", "share_of_atoms": 0.667, "formation_energy_eV_per_atom": -1.156, "structure_is_from": "the Materials Project"}, {"formula": "Rb2Mg3S4", "space_group": "Ibam", "share_of_atoms": 0.333, "formation_energy_eV_per_atom": -1.596, "structure_is_by_analogy": true}], "energy_above_that_mixture_meV_per_atom": 17}, "notes_on_the_results": {"notes": ["Through its 6 S, Mg shares edges with 2 Mg and 4 Zn, and corners with 2 Zn. Through its 4 S, Zn shares edges with 2 Mg and 2 Zn, and corners with 1 Mg and 2 Zn (Zn–S–Zn 109°). That count leaves out Rb.", "No moments survive from a start with parallel spins.", "The band gap is direct, at Γ. The valence bands are as high at a point near k = (0, 0.17, 0), to within 0.01 eV. Here k is in the reciprocal axes of the conventional cell."]}, "run_times": {"relaxation_and_ground_state": ["The learned potential PET-MAD, first guess at the structure, which DFT may not use (9 atoms): 9 s on 4 vCPUs (AMD EPYC).", "r²SCAN single point, 2 runs (9 atoms): 12 s (48 k-points, spin-polarised) and 20 s (200 k-points) on 4 vCPUs (Intel Xeon).", "r²SCAN relaxation (9 atoms, 48 k-points, 6 steps): 12 s on 4 vCPUs (Intel Xeon).", "r²SCAN single point with band energies, 2 runs (9 atoms, 48 k-points): 6 s (bands at 21 k-points) and 28 s (bands at 87 k-points) on 4 vCPUs (Intel Xeon).", "Together these used 5.8 vCPU-minutes."]}}